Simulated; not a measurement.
{"formula": "YScHf2P4", "space_group": "P2/m", "property": "optical response and colour of a metal", "method": {"name": "r²SCAN", "program": "dft", "known_error": "In our tests on 21 metals, its reflectance near 633 nm missed the measured one by 4 percentage points in the median, but by 19 to 28 in copper, TiN and AuAl₂, and in an earlier test by 38 in VN."}, "notes": ["The spectrum is that of independent particles, without local fields or spin–orbit coupling. The free electrons' damping isn't calculated, but taken as 0.1 eV. The transitions between bands are smeared by 0.1 eV, and their lifetimes, which would smooth peaks and dips, are left out.", "A reflectance is a flat surface's at normal incidence, and the colour is that of its mirror reflection in daylight. They and ε are means over polarisations. The film is free-standing and has that mean ε, and the sunlight is AM1.5G. The sphere is far smaller than the wavelength, and a value for a range is a mean over photon energy. The dip is the lowest clear local minimum from 390 to 750 nm, and its place is only rough.", "The lowest plasmon is taken as the first energy at which ε₁ rises through zero with an ε₂ under 2, or under 5 if that zero is sharp. The strongest peak of energy loss can lie far higher. Over 8 eV ε₁ often grazes zero, so the plasmon can be many eV wide, and another zero could have counted. Its energy hasn't been tested against measurement."], "values": {"unscreened_plasma_energy_of_free_electrons_eV": 5.24, "least_unscreened_plasma_energy_over_polarisations_eV": 5.05, "polarisation_of_plasmon_and_onset": "none, as they are those of the mean ε", "lowest_plasmon_eV": 18.38, "interband_onset_eV": null, "reflectance_percent": {"450 nm": 39, "550 nm": 33, "633 nm": 30, "650 nm": 30}, "permittivity_at_633_nm": {"ε1": 5.0, "ε2": 7.2}, "dip_in_reflectance": {"wavelength_nm": 670, "reflectance_percent": 29}, "interband_ε2": {"0.5 eV": 10, "0.75 eV": 8.0, "1 eV": 5.6, "1.25 eV": 5.2, "1.5 eV": 5.8, "2 eV": 7.0, "3 eV": 11, "5 eV": 9.7}, "colour_CIELAB": {"L*": 64, "a*": 0, "b*": -7, "C*": 7}, "sunlight_absorbed_by_an_opaque_piece_percent": 52, "daylight_through_a_10_nm_film_percent": 45, "width_of_hyperbolic_range_eV": 0.0, "absorption_of_a_small_sphere_in_water_um2_per_um3": {"400 to 700 nm": 14, "700 to 1350 nm": 14}, "mean_interband_ε2_from_800_to_2500_nm": 6.7}, "structure": {"cell": {"a": 6.532, "b": 3.774, "c": 6.594, "beta": 109.29}, "sites": [["Y", "1a", 0, 0, 0], ["Sc", "1e", 0.5, 0.5, 0], ["Hf", "1f", 0, 0.5, 0.5], ["Hf", "1g", 0.5, 0, 0.5], ["P", "2m", 0.2532, 0, 0.7411], ["P", "2n", 0.2606, 0.5, 0.2636]], "relaxed_in": "r²SCAN", "starting_structure": "a calculated one from the Alexandria database"}, "ground_state": {"method": "r²SCAN", "program": "dft", "energy_above_hull_meV_per_atom": 25, "magnetic_order": "none"}, "notes_on_the_results": {"notes": ["The free electrons' plasma energy is 5.24 eV (5.4 at 8° from a, 5.3 along b and 5.1 nearly perpendicular to the ab plane). The mean ε₁ first rises through zero at 1.52 eV, but with an ε₂ of 6.7 that is too damped to count as a plasmon. The lowest zero that is sharp, or has little loss, is the plasmon at 18.38 eV.", "Up to 8 eV, the mean ε₂ of the transitions between bands has a local peak of 12 at 2.8 eV. It is already over 1 at 0.3 eV, the lowest energy that is looked at, so no onset is given. A clear window, in which it stays under 1 just above the plasmon, is looked for only where the plasmon lies under 5 eV.", "Between 0.5 and 5 eV, a small sphere of it in water absorbs with its most prominent peak at 1.38 eV, where its cross-section for each volume is 22 μm² per μm³ and ε is −2.9 + 6.4i for the polarisation that absorbs most. By 5 eV that cross-section has risen further, to 43. The sphere's plasmon needs ε₁ near −3.5 and a small ε₂.", "From 5.68 eV to 6.08 eV, ε₁ is negative for one polarisation and positive for another. But to count as hyperbolic it has to be larger in size than ε₂ in both, and no such range is 0.05 eV wide. Within that stretch it comes nearest at 5.92 eV, where ε is −0.59 + 8.9i along b and 0.91 + 9.4i at 30° from a."]}, "run_times": {"this_property": ["r²SCAN single point with independent-particle optics (8 atoms, 384 k-points, 192-point k-mesh for the optics, 113 bands, k·p interpolation between the k-points): 2.0 min on 4 vCPUs (AMD EPYC)."]}}